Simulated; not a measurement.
{"material": "amorphous SiO₂/largely crystalline HfO₂ with an oxide layer of 75% Rb and 25% Ga", "family": "dipole layers between amorphous silica and largely crystalline hafnia", "design": {"dopant": "Ga", "codopant": "Rb", "share": 75}, "added_cations_1e14_per_cm2": {"Ga": 1.81, "Rb": 5.44}, "method": "Learned potentials made this structure. NEP89 quenched the two films, and PET-MAD relaxed them, and then, with every mass set to 25 u, melted the middle of the stack at 5000 K, held it at 3200 K for 4.5 ps, cooled it to 1400 K in 9 ps and then to 100 K, and relaxed it. r²SCAN at 500 eV (PAW, Γ point, dipole correction) then relaxed it for up to 12 steps, towards 0.12 eV/Å. Atoms tagged 0 stayed where the potentials put them, and those tagged 2 moved as one body. The undoped stacks' and crystalline oxides' values were calculated beforehand in the DFT code, with the same PAW files. A threshold shift is the vacuum step of a blank, which is the same stack with a layer of HfO₂, less this stack's.", "check_against_measurements": "This method missed its check: for six elements, differences between mean shifts were 0.32 V off, where 0.25 was allowed and predicting no change gives 0.44. That supports a large change's direction, and not its size. The other quantities are unchecked. No measured shift was compared for Ga. No measured shift was compared for Rb.", "limits": "There is no silicon channel, gate metal or fixed charge, and the layer was put at the interface by hand. The potentials have no explicit long-range electrostatics. PET-MAD's energies favour large dipoles more than r²SCAN's do, so it probably exaggerates differences between layers. The slab's free faces can set its gap. The melt's height is fixed by an assumed volume for each oxide, which the added thickness mostly repeats.", "note": "This is one small glass. Its step scatters from glass to glass by 0.6 to 1.2 V, depending on the layer, so only the mean of many is a prediction. A state's shares are as the DFT code divides it among the atoms, and another division would give other shares.", "zero_of_the_shifts": "The blank only adds HfO₂ to HfO₂, which should shift nothing, yet its vacuum step lies 0.26 ± 0.05 V from that of the stack with no layer, for an unknown cause. So the zero of these shifts is unsure by about that much, and those from the blank were mostly more negative than the measured ones.", "threshold_shift_of_all_cells_V": {"mean": -1.394, "standard_error": 0.114, "cells": 125, "mean_from_the_stack_with_no_layer": -1.127}, "r2SCAN": {"vacuum_step_hafnia_less_silica_eV": -0.178, "slab_gap_eV": 3.842, "highest_filled_state_shares": {"O": 0.96, "Si": 0.0, "Hf": 0.04, "Rb": 0.0, "Ga": 0.0}, "lowest_empty_state_shares": {"O": 0.53, "Si": 0.04, "Hf": 0.27, "Rb": 0.09, "Ga": 0.07}, "threshold_shift_V": -0.706, "largest_force_left_eV_per_angstrom": 0.085, "dopants": {"Ga": {"effective_coordination_number": 3.89, "oxygen_bond_angstrom": 1.872, "share_of_its_oxygens_on_Si": 0.0, "share_of_its_oxygens_on_Hf": 1.0}, "Rb": {"effective_coordination_number": 5.12, "oxygen_bond_angstrom": 2.912, "share_of_its_oxygens_on_Si": 0.6, "share_of_its_oxygens_on_Hf": 0.52}}, "Si_O_Si_bridges": 45, "oxygens_on_one_Si": 6, "O_O_bonds": 0}, "structure_from_the_learned_potentials": {"cell_angstrom": [10.5, 10.5, 29.0], "elements": "O Si O O O O Si O O O Si O O Si O O Si Si Si O O Si O O O Si Si O Si O O O Si O O Si Si O O Si O Si O Si O O O O Si Si O O Si O O Si O O Si O O O O O O O Si O O O Si O O O Hf O O O O O Hf O O Hf O O Hf O O O Hf O O O Hf O O O Hf O Hf O O O O O O O O O O O Hf O O Hf Hf Hf O O Hf O O Hf Hf Hf Hf Hf Hf Hf O O O Hf Hf Hf O O O O O O Hf O Rb Rb Rb O Rb O Rb O O O O Rb Ga Ga", "tags": "01001000101100110111010010110011010010011000100000010010000101110110111111221222111211221221211221211122211212222211212222212122211111112111121211111111111111", "positions_angstrom": [[7.891, 5.193, 6.313], [8.589, 2.028, 11.25], [6.822, 0.282, 8.043], [1.609, 0.13, 7.994], [1.757, 1.789, 10.267], [0.536, 1.276, 5.872], [8.693, 3.921, 6.978], [8.406, 7.182, 8.015], [3.042, 9.35, 12.035], [0.491, 7.145, 7.907], [8.985, 4.783, 10.03], [7.789, 1.805, 9.848], [2.058, 3.404, 5.364], [9.74, 7.282, 8.953], [9.948, 6.104, 10.051], [6.806, 8.437, 9.807], [4.563, 2.6, 8.252], [1.521, 8.74, 11.864], [2.464, 5.756, 11.408], [7.543, 5.457, 10.24], [5.439, 8.671, 7.747], [10.087, 10.197, 10.158], [3.94, 5.146, 5.225], [1.858, 6.798, 5.634], [2.735, 5.82, 9.8], [4.308, 0.776, 5.923], [6.708, 6.863, 10.31], [1.016, 9.619, 10.615], [6.03, 9.64, 8.897], [7.02, 7.79, 5.84], [5.366, 8.765, 12.337], [3.464, 2.367, 12.344], [7.302, 1.797, 8.309], [9.475, 8.787, 9.586], [4.41, 7.724, 5.479], [0.564, 7.515, 6.311], [6.606, 7.99, 13.128], [9.622, 7.086, 5.683], [4.414, 2.258, 5.175], [2.786, 2.836, 11.008], [9.361, 3.532, 10.999], [1.221, 1.483, 8.796], [6.127, 2.892, 8.35], [3.434, 6.524, 5.961], [3.7, 5.924, 12.358], [3.928, 3.719, 7.298], [5.436, 10.142, 5.566], [4.317, 1.161, 7.515], [8.194, 6.815, 6.434], [3.628, 3.622, 5.709], [8.135, 2.38, 7.025], [1.477, 7.112, 11.732], [0.884, 2.815, 6.293], [3.536, 6.479, 7.571], [10.172, 0.947, 9.094], [1.424, 10.497, 6.372], [8.848, 4.271, 8.538], [2.868, 0.084, 5.635], [5.616, 8.594, 6.13], [7.759, 2.243, 12.563], [0.703, 9.109, 6.053], [6.991, 6.964, 11.929], [1.878, 4.199, 11.365], [5.071, 10.232, 10.124], [10.112, 3.799, 6.204], [3.951, 2.87, 9.752], [3.879, 6.683, 9.133], [1.507, 2.741, 7.809], [5.379, 6.242, 9.596], [7.746, 9.099, 13.533], [4.328, 9.064, 11.09], [3.782, 8.131, 9.892], [6.644, 0.63, 20.116], [6.397, 6.018, 20.075], [10.093, 0.6, 22.296], [8.345, 9.984, 22.009], [9.63, 8.338, 19.293], [6.593, 9.662, 23.821], [8.344, 7.26, 21.817], [8.341, 2.01, 21.81], [9.615, 1.858, 16.938], [5.702, 5.011, 17.033], [2.492, 4.404, 18.088], [4.842, 8.514, 23.398], [7.734, 7.137, 17.475], [8.575, 0.313, 17.821], [1.342, 8.516, 23.402], [1.341, 4.738, 22.012], [9.602, 1.078, 15.059], [4.842, 9.985, 22.006], [8.342, 3.261, 23.396], [0.029, 3.722, 16.458], [8.343, 4.735, 22.009], [2.542, 9.179, 16.476], [0.781, 8.967, 17.22], [3.094, 1.969, 23.765], [3.097, 7.22, 23.774], [1.564, 9.287, 19.175], [6.592, 5.849, 22.3], [7.011, 8.464, 19.699], [8.338, 10.007, 19.554], [4.442, 1.038, 17.477], [4.84, 4.737, 22.01], [6.589, 7.221, 23.769], [6.591, 1.969, 23.763], [3.143, 6.319, 20.076], [10.278, 5.916, 20.076], [4.838, 7.262, 21.814], [0.97, 6.871, 17.818], [4.84, 2.011, 21.809], [10.089, 1.968, 23.768], [1.342, 9.986, 22.009], [3.092, 0.6, 22.294], [1.339, 7.264, 21.819], [0.235, 2.697, 18.845], [8.3, 6.702, 19.388], [8.344, 8.514, 23.4], [1.201, 7.403, 19.74], [3.091, 9.662, 23.822], [1.339, 2.013, 21.812], [4.841, 3.261, 23.395], [10.094, 9.66, 23.825], [10.09, 7.218, 23.778], [1.193, 0.968, 19.405], [10.092, 5.851, 22.303], [4.914, 1.35, 19.404], [1.34, 3.264, 23.398], [6.594, 0.598, 22.294], [3.091, 5.852, 22.302], [6.107, 7.042, 16.503], [3.06, 1.1, 20.131], [5.456, 3.334, 18.982], [10.02, 0.42, 20.246], [0.387, 4.564, 18.178], [4.241, 5.026, 18.66], [5.145, 7.828, 19.843], [6.591, 4.41, 23.823], [7.823, 2.754, 16.831], [4.469, 9.553, 19.165], [0.791, 0.581, 17.444], [8.601, 4.833, 18.504], [10.092, 4.409, 23.825], [9.56, 9.82, 14.126], [3.09, 4.41, 23.825], [3.156, 7.398, 14.492], [8.958, 4.13, 14.146], [6.644, 0.609, 15.801], [10.002, 8.827, 15.7], [2.517, 2.334, 15.495], [5.359, 8.864, 16.345], [5.654, 4.224, 11.963], [9.38, 0.523, 11.424], [6.26, 7.09, 14.433], [4.648, 6.971, 18.072], [0.652, 9.178, 13.152], [5.523, 0.941, 12.727], [4.076, 9.697, 17.346], [7.045, 3.978, 17.904]]}, "structure_after_r2SCAN": {"cell_angstrom": [10.5, 10.5, 29.0], "elements": "O Si O O O O Si O O O Si O O Si O O Si Si Si O O Si O O O Si Si O Si O O O Si O O Si Si O O Si O Si O Si O O O O Si Si O O Si O O Si O O Si O O O O O O O Si O O O Si O O O Hf O O O O O Hf O O Hf O O Hf O O O Hf O O O Hf O O O Hf O Hf O O O O O O O O O O O Hf O O Hf Hf Hf O O Hf O O Hf Hf Hf Hf Hf Hf Hf O O O Hf Hf Hf O O O O O O Hf O Rb Rb Rb O Rb O Rb O O O O Rb Ga Ga", "tags": "01001000101100110111010010110011010010011000100000010010000101110110111111221222111211221221211221211122211212222211212222212122211111112111121211111111111111", "positions_angstrom": [[7.891, 5.193, 6.313], [8.532, 2.052, 11.261], [6.822, 0.282, 8.043], [1.609, 0.13, 7.994], [1.741, 1.803, 10.267], [0.536, 1.276, 5.872], [8.693, 3.921, 6.978], [8.406, 7.182, 8.015], [3.002, 9.412, 11.984], [0.491, 7.145, 7.907], [8.92, 4.79, 10.027], [7.781, 1.787, 9.845], [2.058, 3.404, 5.364], [9.74, 7.282, 8.953], [9.889, 6.109, 10.059], [6.853, 8.485, 9.755], [4.563, 2.6, 8.252], [1.49, 8.786, 11.825], [2.391, 5.769, 11.436], [7.456, 5.433, 10.174], [5.439, 8.671, 7.747], [10.075, 10.215, 10.132], [3.94, 5.146, 5.225], [1.858, 6.798, 5.634], [2.788, 5.795, 9.852], [4.308, 0.776, 5.923], [6.74, 6.914, 10.265], [1.017, 9.659, 10.55], [6.03, 9.64, 8.897], [7.02, 7.79, 5.84], [5.308, 8.643, 12.105], [3.435, 2.457, 12.323], [7.302, 1.797, 8.309], [9.476, 8.792, 9.578], [4.41, 7.724, 5.479], [0.564, 7.515, 6.311], [6.606, 8.083, 12.942], [9.622, 7.086, 5.683], [4.414, 2.258, 5.175], [2.756, 2.888, 10.974], [9.287, 3.55, 11.01], [1.221, 1.483, 8.796], [6.127, 2.892, 8.35], [3.434, 6.524, 5.961], [3.502, 5.9, 12.533], [3.928, 3.719, 7.298], [5.436, 10.142, 5.566], [4.317, 1.161, 7.515], [8.194, 6.815, 6.434], [3.628, 3.622, 5.709], [8.135, 2.38, 7.025], [1.428, 7.159, 11.659], [0.884, 2.815, 6.293], [3.536, 6.479, 7.571], [10.16, 0.965, 9.075], [1.424, 10.497, 6.372], [8.848, 4.271, 8.538], [2.868, 0.084, 5.635], [5.616, 8.594, 6.13], [7.666, 2.227, 12.551], [0.703, 9.109, 6.053], [7.222, 7.081, 11.819], [1.795, 4.217, 11.324], [5.005, 10.23, 10.046], [10.112, 3.799, 6.204], [3.926, 2.882, 9.734], [3.842, 6.719, 9.129], [1.507, 2.741, 7.809], [5.339, 6.369, 9.656], [7.579, 9.327, 13.322], [4.222, 9.072, 10.982], [3.607, 8.193, 9.781], [6.449, 0.887, 19.688], [6.188, 6.268, 19.623], [9.911, 0.886, 21.877], [8.164, 10.27, 21.59], [9.421, 8.667, 18.668], [6.412, 9.948, 23.402], [8.162, 7.546, 21.398], [8.159, 2.297, 21.39], [9.497, 2.161, 16.567], [5.534, 5.243, 16.647], [2.36, 4.697, 17.744], [4.661, 8.8, 22.979], [7.525, 7.41, 17.082], [8.382, 0.665, 17.44], [1.16, 8.802, 22.982], [1.16, 5.024, 21.592], [9.62, 1.318, 14.723], [4.66, 10.271, 21.587], [8.16, 3.548, 22.976], [-0.095, 4.038, 16.051], [8.162, 5.021, 21.59], [2.205, 9.333, 16.172], [0.398, 9.215, 16.951], [2.912, 2.255, 23.346], [2.916, 7.506, 23.355], [1.396, 9.488, 18.866], [6.411, 6.135, 21.881], [6.849, 8.724, 19.328], [8.148, 10.304, 19.149], [4.195, 1.24, 16.993], [4.659, 5.023, 21.591], [6.408, 7.507, 23.35], [6.41, 2.256, 23.344], [2.995, 6.584, 19.692], [10.096, 6.248, 19.679], [4.657, 7.548, 21.395], [0.762, 7.044, 17.419], [4.659, 2.297, 21.39], [9.907, 2.254, 23.349], [1.16, 10.272, 21.589], [2.91, 0.886, 21.875], [1.158, 7.55, 21.4], [0.082, 2.959, 18.42], [8.138, 6.995, 18.963], [8.162, 8.8, 22.981], [1.168, 7.59, 19.331], [2.91, 9.948, 23.402], [1.157, 2.299, 21.392], [4.659, 3.548, 22.976], [9.912, 9.946, 23.406], [9.908, 7.504, 23.358], [1.021, 1.224, 19.033], [9.91, 6.138, 21.884], [4.717, 1.524, 18.919], [1.159, 3.55, 22.978], [6.413, 0.884, 21.874], [2.91, 6.138, 21.883], [5.899, 7.272, 16.144], [2.9, 1.347, 19.711], [5.32, 3.517, 18.528], [9.831, 0.69, 19.834], [0.238, 4.859, 17.774], [4.142, 5.242, 18.3], [4.982, 8.091, 19.431], [6.41, 4.696, 23.404], [7.705, 3.067, 16.349], [4.335, 9.802, 18.678], [0.579, 0.792, 17.113], [8.433, 5.107, 18.094], [9.91, 4.695, 23.406], [9.426, 10.075, 13.813], [2.909, 4.696, 23.406], [2.442, 6.945, 14.84], [8.712, 4.613, 13.973], [6.534, 0.798, 15.522], [9.678, 9.047, 15.398], [2.268, 2.252, 14.926], [5.086, 9.059, 15.856], [5.604, 4.404, 12.28], [9.372, 0.544, 11.42], [6.28, 7.094, 14.165], [4.434, 7.2, 17.683], [0.56, 9.237, 13.05], [5.419, 0.896, 12.564], [3.798, 9.89, 16.868], [6.896, 4.206, 17.498]]}, "run_times": ["melt and quench of 2 cells with the learned potential PET-MAD, 64 runs (158 atoms): 2,617 to 5,335 s each on 4 vCPUs (AMD EPYC, Intel Xeon).", "r²SCAN relaxation, 125 runs (158 atoms): 124 to 1,173 s each on 16 vCPUs (AMD EPYC, Intel Xeon).", "HSE06 single point, 4 runs (158 atoms): 615 to 832 s each on 16 vCPUs (Intel Xeon)."]}